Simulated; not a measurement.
{"formula": "ScZr2Zn", "space_group": "Cm", "property": "plasma frequency and Fermi velocity", "method": {"name": "r²SCAN", "program": "The DFT code and BoltzTraP2 26.3.1", "known_error": "In our tests on 28 metals, its plasma frequencies missed the measured ones by 13% in the median and were mostly too high, most of all in the magnets Fe and FeSn, at 1.7 and 2.6 times the measured."}, "notes": ["BoltzTraP2 interpolated the bands from 699 irreducible k-points. The sums over the Fermi surface are at 300 K, without spin–orbit coupling. The plasma frequency is Drude's, unscreened. All electrons are taken to have one mean free path λ, which isn't calculated. Correlations that make electrons heavier are left out."], "values": {"plasma_frequency_eV": 2.6, "rms_fermi_velocity_1e5_m_per_s": 2.6, "resistivity_times_mean_free_path_1e-16_ohm_m2": 20.5, "lowest_plasma_frequency_eV": 2.22, "highest_plasma_frequency_eV": 3.06, "resistivity_times_mean_free_path_along_best_axis_1e-16_ohm_m2": 16.1, "resistivity_times_mean_free_path_along_worst_axis_1e-16_ohm_m2": 26.0}, "structure": {"cell": {"a": 10.983, "b": 3.243, "c": 5.21, "beta": 115.16}, "sites": [["Sc", "2a", 0, 0, 0], ["Zr", "2a", 0.2186, 0, 0.632], ["Zr", "2a", 0.4451, 0, 0.4496], ["Zn", "2a", 0.7257, 0, 0.0986]], "relaxed_in": "r²SCAN", "starting_structure": "a calculated one from the Alexandria database"}, "ground_state": {"method": "r²SCAN", "program": "dft", "energy_above_hull_meV_per_atom": 88, "magnetic_order": "none"}, "notes_on_the_results": {"notes": ["The plasma frequency is 3.06 eV along b, 2.44 at 11° from c and 2.22 at 11° from the normal to the bc plane, with a root mean square of 2.60. On their own k-mesh, these sums have 0.80 states per eV and atom at the Fermi level.", "The resistivity times λ is 16.1 × 10⁻¹⁶ Ω m² along b, 22.0 at 11° from c and 26.0 at 11° from the normal to the bc plane, with a harmonic mean of 20.5."]}, "run_times": {"this_property": ["r²SCAN single point with band energies, 2 runs (4 atoms, 512 k-points): 12 s (bands at 262 k-points) and 12 s (bands at 320 k-points) on 4 vCPUs (AMD EPYC).", "r²SCAN single point with band energies (4 atoms, 512 k-points, bands at 699 k-points): 10 s on 16 vCPUs (AMD EPYC).", "BoltzTraP2, band interpolation and Boltzmann transport, 2 runs (4 atoms, 4 bands): 4 s (262 irreducible k-points) and 4 s (699 irreducible k-points) on 4 vCPUs (AMD EPYC).", "Together these used 4.8 vCPU-minutes."]}}